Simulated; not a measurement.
{"formula": "BaMgPdAg", "space_group": "R3m", "property": "relaxed structure and formation energy", "method": {"name": "r²SCAN", "program": "dft", "known_error": "On alloys and other crystals with few anions or none in our tests, it missed measured formation enthalpies by 0.05 eV per atom and volumes by 1.5% on average. Its competing phases and elements may have used any of our builds. Put on one zero, their energies agreed within 0.13 meV per atom in nine of ten, but about one magnetic run in fifty ended in another state."}, "notes": ["A learned potential took the relaxation's first steps, and DFT finished it. No distortion of lower symmetry was looked for, except any that an order of spins or orbitals brings, so the crystal may be unstable against one.", "The hull is built from a list of measured and predicted phases of these elements, in the same method. Most of those were relaxed by a learned potential and then loosely by DFT, which in a few left the potential's cell as it was.", "In our tests the cohesive energies of 22 transition metals missed by 0.4 eV per atom on average, and a compound carries its elements' errors in proportion.", "The states at the Fermi level are averaged over about 0.1 eV.", "Our list of phases has no other structure of this formula, so none was compared."], "values": {"formation_energy_eV_per_atom": -0.433, "energy_above_hull_meV_per_atom": 59, "cohesive_energy_eV_per_atom": 3.11, "band_gap_eV": 0.0, "states_at_fermi_level_per_eV_per_atom": 0.34, "unenhanced_sommerfeld_coefficient_mJ_per_K2_per_mol_of_atoms": 0.8, "density_g_per_cm3": 5.83, "volume_Å3_per_atom": 26.79, "magnetic_order": "none", "dimensions_of_bonding": 3, "is_polar": true, "nearest_neighbours_Å": {"Mg–Pd": 2.73, "Mg–Ag": 2.78, "Ba–Pd": 3.29}, "neighbours": {"Ba": "4 Pd (1 at 3.29 and 3 at 3.58 Å), 4 Ag (1 at 3.34 and 3 at 3.55 Å) and 6 Mg (3 at 3.81 and 3 at 4.00 Å)", "Mg": "3 Pd at 2.73 Å, 3 Ag at 2.78 Å and 6 Ba (3 at 3.81 and 3 at 4.00 Å) [distorted icosahedron]", "Pd": "3 Mg at 2.73 Å, 3 Ag at 2.88 Å and 4 Ba (1 at 3.29 and 3 at 3.58 Å)", "Ag": "3 Mg at 2.78 Å, 3 Pd at 2.88 Å and 4 Ba (1 at 3.34 and 3 at 3.55 Å)"}, "lowest_mixture_of_other_formulas": [{"formula": "BaAg", "space_group": "Pnma", "share_of_atoms": 0.5, "formation_energy_eV_per_atom": -0.267, "structure_is_from": "the Materials Project"}, {"formula": "MgPd", "space_group": "Pm-3m", "share_of_atoms": 0.5, "formation_energy_eV_per_atom": -0.717, "structure_is_from": "the Materials Project"}], "energy_above_that_mixture_meV_per_atom": 59}, "structure": {"cell": {"a": 4.684, "c": 16.92}, "sites": [["Ba", "3a", 0, 0, 0], ["Mg", "3a", 0, 0, 0.4921], ["Pd", "3a", 0, 0, 0.8053], ["Ag", "3a", 0, 0, 0.1974]], "relaxed_in": "r²SCAN", "before_relaxation": {"source": "a calculated one from the Alexandria database", "space_group": "R3m", "cell": {"a": 4.704, "c": 17.024}, "sites": [["Ba", "3a", 0, 0, 0], ["Mg", "3a", 0, 0, 0.4914], ["Pd", "3a", 0, 0, 0.802], ["Ag", "3a", 0, 0, 0.1994]]}}, "notes_on_the_results": {"notes": ["The formation energy is relative to bcc Ba, hcp Mg, fcc Pd (ferromagnetic in r²SCAN, unlike the real metal; the moments lower that metal by about 10 meV per Pd atom) and fcc Ag.", "No lower state came from starting with parallel spins."]}, "run_times": {"relaxation_and_ground_state": ["The learned potential PET-MAD, first guess at the structure, which DFT may not use (4 atoms): 9 s on 4 vCPUs (Intel Xeon).", "r²SCAN single point, 4 runs (4 atoms): from 7 s (320 k-points, light settings) to 23 s (320 k-points, spin-polarised, light settings) on 4 vCPUs (Intel Xeon), summing to 49 s.", "r²SCAN relaxation (4 atoms, 432 k-points, 5 steps): 17 s on 4 vCPUs (Intel Xeon).", "r²SCAN relaxation (4 atoms, 1,960 k-points, 5 steps): 16 s on 16 vCPUs (AMD EPYC).", "r²SCAN single point with band energies (4 atoms, 500 k-points, bands at 208 k-points): 31 s on 4 vCPUs (Intel Xeon).", "Together these used 11 vCPU-minutes."]}}